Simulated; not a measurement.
{"formula": "CH2ClI", "space_group": "Pna2_1", "property": "effective masses", "method": {"name": "r²SCAN+rVV10 without spin–orbit coupling or phonons, as the bare bands' conductivity masses, averaged over each edge's carriers at 300 K", "program": "The DFT code and BoltzTraP2 26.3.1"}, "notes": ["A carrier's mass is the harmonic mean over directions.", "The distance to the next band is the least at one k-point, among the states within 0.1 eV of the edge.", "Spin–orbit coupling on its heavy atoms can change the masses markedly.", "Coordinates of k are in the reciprocal axes of the conventional cell.", "The remaining notes are on the crystal's structure and ground state.", "In a crystal of molecules, the gap in r²SCAN+rVV10 was typically 35 to 45% narrower than by G₀W₀ in our tests.", "With spin–orbit coupling a gap in r²SCAN+rVV10 is usually too narrow, so it needn't be nearer the real one than the gap without."], "caution": "Some of these results are doubtful; see the notes after them.", "values": {"electron_mass_mₑ": 2.3, "electron_masses_by_direction_mₑ": {"along c": 1.7, "along a": 2.0, "along b": 4.7}, "electron_density_of_states_mass_mₑ": 3.2, "effective_density_of_conduction_states_at_300_K_per_cm3": 1.4e+20, "conduction_bottom_at": "near k = (0.43, 0, 0)", "distance_to_the_next_conduction_band_eV": 0.0, "hole_mass_mₑ": 6.9, "hole_masses_by_direction_mₑ": {"along b": 4.8, "along c": 7.5, "along a": 11}, "hole_density_of_states_mass_mₑ": 9.3, "effective_density_of_valence_states_at_300_K_per_cm3": 7.1e+20, "valence_top_at": "near k = (0.43, 0, 0)", "distance_to_the_next_valence_band_eV": 0.0}, "structure": {"cell": {"a": 7.642, "b": 4.859, "c": 20.808}, "sites": [["C", "4a", 0.0592, -0.0008, 0], ["C", "4a", 0.2282, 0.0105, 0.1918], ["H", "4a", 0.0499, 0.1948, 0.0249], ["H", "4a", 0.1019, 0.0654, 0.2118], ["H", "4a", 0.1898, 0.9575, 0.9821], ["H", "4a", 0.2254, 0.8181, 0.1655], ["I", "4a", 0.1097, 0.9784, 0.4172], ["I", "4a", 0.0999, 0.4482, 0.7726], ["Cl", "4a", -0.0009, 0.7319, 0.0535], ["Cl", "4a", 0.2028, 0.7766, 0.6398]], "relaxed_in": "r²SCAN+rVV10", "starting_structure": "a measured one from the Crystallography Open Database"}, "ground_state": {"method": "r²SCAN+rVV10", "program": "dft", "energy_above_hull_meV_per_atom": 185, "magnetic_order": "none"}, "notes_on_the_results": {"notes": ["The remaining notes are on the crystal's structure and ground state.", "Its volume ends 7% smaller than in the measured structure from which it began. The calculation leaves out thermal and zero-point expansion."], "on_the_method": {"known_error": "We have no test on crystals of molecules or on bands as narrow as its holes', whose masses depend strongly on the functional, and whose real carriers often hop as small polarons."}}, "run_times": {"this_property": ["r²SCAN+rVV10 single point with band energies, 7 runs (40 atoms, 18 k-points): from 9 s (bands at 2 k-points) to 4.5 min (bands at 320 k-points) on 16 vCPUs, summing to 12 min.", "BoltzTraP2, band interpolation and Boltzmann transport (40 atoms, 20 bands, 423 irreducible k-points): 12 s on 4 vCPUs (Intel Xeon).", "Together these used 3.3 vCPU-hours."]}}